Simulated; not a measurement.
{"series": "The resistance that guests add to the Σ11 (113)[1-10] symmetric tilt boundary of W (bcc)", "what_changes": "the guest", "about": "These values are gathered from the members' own records, and the series may have further members that aren't given here. A pair of members is compared in the methods that have both. The methods disagree on it if two put it in opposite orders, each by more than any stated margin, and it's otherwise too close to tell if one is within that margin. Signs are counted likewise. A percentage is null where the mean size is within the margin. Agreement between methods doesn't show that they're right.", "quantities": [{"quantity": "the added specific resistance at 1.0 guests per nm², in fΩ m²", "methods_and_checks": ["Landauer transmission from plane-wave DFT, in r²SCAN, PBEsol, LAK (the meta-GGA of Lebeda, Aschebrock and Kümmel) and PBEsol+SOC (with spin–orbit coupling), across one flat, ordered boundary that r²SCAN relaxed from potentials' proposals. The resistance leaves out the perfect crystals' ballistic one. We found no usable measurement of what a known amount of an impurity adds to a boundary's resistance. On elemental metals' clean boundaries this method missed its lab check, as in earlier studies, since real polycrystals resisted up to several times as much. The guests are an ordered array, relaxed from the lowest site that a dilute search found."], "members": [{"member": "B", "note": "The clean boundary has 1.34 fΩ m² in r²SCAN. In r²SCAN and PBEsol and LAK and PBEsol+SOC this cell or the clean one lacks the second, refined self-consistent run, so their difference is less sure.", "r²SCAN": -0.01, "PBEsol": -0.01, "LAK": 0.02, "PBEsol+SOC": -0.01}, {"member": "Cl", "note": "The clean boundary has 1.34 fΩ m² in r²SCAN. The methods differ by more than twofold on what the guest adds, so its size is unsettled. In r²SCAN and PBEsol and LAK and PBEsol+SOC this cell or the clean one lacks the second, refined self-consistent run, so their difference is less sure.", "r²SCAN": 0.15, "PBEsol": 0.12, "LAK": 0.24, "PBEsol+SOC": 0.09}, {"member": "Si", "note": "The clean boundary has 1.34 fΩ m² in r²SCAN. In r²SCAN and PBEsol and LAK and PBEsol+SOC this cell or the clean one lacks the second, refined self-consistent run, so their difference is less sure.", "r²SCAN": 0.01, "PBEsol": 0.03, "LAK": 0.02, "PBEsol+SOC": 0.02}], "agreement": {"margin": 0.04, "all methods": {"on_each_member's_sign": {"agree": 1, "disagree": 0, "too_close_to_tell": 2}, "on_each_pair's_order": {"agree": 2, "disagree": 0, "too_close_to_tell": 1}}, "PBEsol against r²SCAN": {"on_each_member's_sign": {"agree": 1, "disagree": 0, "too_close_to_tell": 2}, "on_each_pair's_order": {"agree": 2, "disagree": 0, "too_close_to_tell": 1}, "mean_difference": -0.00333, "mean_absolute_difference_as_percent_of_the_mean_size": 29.4, "mean_absolute_difference_in_changes_between_members_as_percent_of_their_mean_size": 31.2}, "LAK against r²SCAN": {"on_each_member's_sign": {"agree": 1, "disagree": 0, "too_close_to_tell": 2}, "on_each_pair's_order": {"agree": 2, "disagree": 0, "too_close_to_tell": 1}, "mean_difference": 0.0433, "mean_absolute_difference_as_percent_of_the_mean_size": 76.5, "mean_absolute_difference_in_changes_between_members_as_percent_of_their_mean_size": 50.0}, "PBEsol+SOC against r²SCAN": {"on_each_member's_sign": {"agree": 1, "disagree": 0, "too_close_to_tell": 2}, "on_each_pair's_order": {"agree": 2, "disagree": 0, "too_close_to_tell": 1}, "mean_difference": -0.0167, "mean_absolute_difference_as_percent_of_the_mean_size": 41.2, "mean_absolute_difference_in_changes_between_members_as_percent_of_their_mean_size": 43.7}}}, {"quantity": "the added specific resistance at 3.0 guests per nm², in fΩ m²", "methods_and_checks": ["Landauer transmission from plane-wave DFT, in r²SCAN, PBEsol, LAK (the meta-GGA of Lebeda, Aschebrock and Kümmel) and PBEsol+SOC (with spin–orbit coupling), across one flat, ordered boundary that r²SCAN relaxed from potentials' proposals. The resistance leaves out the perfect crystals' ballistic one. We found no usable measurement of what a known amount of an impurity adds to a boundary's resistance. On elemental metals' clean boundaries this method missed its lab check, as in earlier studies, since real polycrystals resisted up to several times as much. The guests are an ordered array, relaxed from the lowest site that a dilute search found."], "members": [{"member": "B", "note": "The clean boundary has 1.34 fΩ m² in r²SCAN. The methods differ by more than twofold on what the guest adds, so its size is unsettled. In r²SCAN and PBEsol and LAK and PBEsol+SOC this cell or the clean one lacks the second, refined self-consistent run, so their difference is less sure.", "r²SCAN": 0.11, "PBEsol": 0.05, "LAK": 0.2, "PBEsol+SOC": 0.0}, {"member": "Cl", "note": "The clean boundary has 1.34 fΩ m² in r²SCAN. From its start at the searched site the grains slid by 0.6 Å, and neighbours' distances changed by up to 1.5 Å. So the boundary has changed its form, and the added resistance includes that. The methods differ by more than twofold on what the guest adds, so its size is unsettled. In r²SCAN and PBEsol and LAK and PBEsol+SOC this cell or the clean one lacks the second, refined self-consistent run, so their difference is less sure.", "r²SCAN": 0.54, "PBEsol": 0.41, "LAK": 0.73, "PBEsol+SOC": 0.38}, {"member": "Si", "note": "The clean boundary has 1.34 fΩ m² in r²SCAN. The methods differ by more than twofold on what the guest adds, so its size is unsettled. In r²SCAN and PBEsol and LAK and PBEsol+SOC this cell or the clean one lacks the second, refined self-consistent run, so their difference is less sure.", "r²SCAN": 0.33, "PBEsol": 0.27, "LAK": 0.49, "PBEsol+SOC": 0.25}], "agreement": {"margin": 0.04, "all methods": {"on_each_member's_sign": {"agree": 2, "disagree": 0, "too_close_to_tell": 1}, "on_each_pair's_order": {"agree": 3, "disagree": 0}}, "PBEsol against r²SCAN": {"on_each_member's_sign": {"agree": 3, "disagree": 0}, "on_each_pair's_order": {"agree": 3, "disagree": 0}, "mean_difference": -0.0833, "mean_absolute_difference_as_percent_of_the_mean_size": 25.5, "mean_absolute_difference_in_changes_between_members_as_percent_of_their_mean_size": 16.3}, "LAK against r²SCAN": {"on_each_member's_sign": {"agree": 3, "disagree": 0}, "on_each_pair's_order": {"agree": 3, "disagree": 0}, "mean_difference": 0.147, "mean_absolute_difference_as_percent_of_the_mean_size": 44.9, "mean_absolute_difference_in_changes_between_members_as_percent_of_their_mean_size": 23.3}, "PBEsol+SOC against r²SCAN": {"on_each_member's_sign": {"agree": 2, "disagree": 0, "too_close_to_tell": 1}, "on_each_pair's_order": {"agree": 3, "disagree": 0}, "mean_difference": -0.117, "mean_absolute_difference_as_percent_of_the_mean_size": 35.7, "mean_absolute_difference_in_changes_between_members_as_percent_of_their_mean_size": 18.6}}}]}